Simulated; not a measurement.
{"formula": "Mg3Pd2Al7", "space_group": "R-3m", "property": "relaxed structure and formation energy", "method": {"name": "r²SCAN", "program": "dft", "known_error": "On alloys and other crystals with few anions or none in our tests, it missed measured formation enthalpies by 0.05 eV per atom and volumes by 1.5% on average. Its competing phases and elements may have used any of our builds. Put on one zero, their energies agreed within 0.13 meV per atom in nine of ten, but about one magnetic run in fifty ended in another state."}, "notes": ["A learned potential took the relaxation's first steps, and DFT finished it. No distortion of lower symmetry was looked for, except any that an order of spins or orbitals brings, so the crystal may be unstable against one.", "The hull is built from a list of measured and predicted phases of these elements, in the same method. Most of those were relaxed by a learned potential and then loosely by DFT, which in a few left the potential's cell as it was.", "In our tests the cohesive energies of 22 transition metals missed by 0.4 eV per atom on average, and a compound carries its elements' errors in proportion.", "The states at the Fermi level are averaged over about 0.1 eV.", "A label such as Mg1 counts that element's sites, in the structure's order.", "The formation energy is relative to hcp Mg, fcc Pd (ferromagnetic in r²SCAN, unlike the real metal; the moments lower that metal by about 10 meV per Pd atom) and fcc Al.", "Our list of phases has no other structure of this formula, so none was compared."], "structure": {"cell": {"a": 5.348, "c": 25.394}, "sites": [["Mg", "3a", 0, 0, 0], ["Mg", "6c", 0, 0, 0.1446], ["Pd", "6c", 0, 0, 0.334], ["Al", "3b", 0, 0, 0.5], ["Al", "18h", 0.1651, 0.8349, 0.2523]], "relaxed_in": "r²SCAN", "before_relaxation": {"source": "a calculated one from the Alexandria database", "space_group": "R-3m", "cell": {"a": 5.4, "c": 25.499}, "sites": [["Mg", "3a", 0, 0, 0], ["Mg", "6c", 0, 0, 0.1435], ["Pd", "6c", 0, 0, 0.3342], ["Al", "3b", 0, 0, 0.5], ["Al", "18h", 0.1648, 0.8352, 0.2521]]}}, "values": {"formation_energy_eV_per_atom": -0.297, "energy_above_hull_meV_per_atom": 92, "cohesive_energy_eV_per_atom": 3.5, "band_gap_eV": 0.0, "states_at_fermi_level_per_eV_per_atom": 0.37, "unenhanced_sommerfeld_coefficient_mJ_per_K2_per_mol_of_atoms": 0.88, "density_g_per_cm3": 3.76, "volume_Å3_per_atom": 17.47, "magnetic_order": "none", "dimensions_of_bonding": 3, "is_polar": false, "nearest_neighbours_Å": {"Pd–Al": 2.57, "Al–Al": 2.65, "Mg–Pd": 3.09, "Mg–Al": 3.12}, "neighbours": {"Mg1": "6 Pd at 3.09 Å, 12 Al at 3.37 Å and 2 Mg at 3.67 Å", "Mg2": "12 Al (6 at 3.12, 3 at 3.13 and 3 at 3.14 Å) and 4 Mg (3 at 3.28 and 1 at 3.67 Å)", "Pd": "6 Al (3 at 2.57 and 3 at 2.58 Å), 3 Mg at 3.09 Å and 3 Pd at 3.09 Å", "Al1": "6 Al at 2.68 Å and 6 Mg at 3.14 Å [icosahedron]", "Al2": "2 Pd at 2.57 and 2.58 Å, 5 Al (2 at 2.65, 1 at 2.68 and 2 at 2.70 Å) and 5 Mg (2 at 3.12, 1 at 3.13 and 2 at 3.37 Å) [distorted icosahedron]"}, "lowest_mixture_of_other_formulas": [{"formula": "Mg2PdAl3", "space_group": "P6_3/mmc", "share_of_atoms": 0.679, "formation_energy_eV_per_atom": -0.408, "structure_is_from": "Alexandria"}, {"formula": "Mg4Pd9Al24", "space_group": "P-1", "share_of_atoms": 0.22, "formation_energy_eV_per_atom": -0.51, "structure_is_by_analogy": true}, {"formula": "Al", "share_of_atoms": 0.101}], "energy_above_that_mixture_meV_per_atom": 92}, "notes_on_the_results": {"notes": ["No moments survive from a start with parallel spins."]}, "run_times": {"relaxation_and_ground_state": ["The learned potential PET-MAD, first guess at the structure, which DFT may not use (12 atoms): 13 s on 4 vCPUs (AMD EPYC).", "r²SCAN single point, 3 runs (12 atoms): from 9 s (196 k-points, light settings) to 25 s (196 k-points, spin-polarised, light settings) on 4 vCPUs (Intel Xeon), summing to 48 s.", "r²SCAN relaxation, 2 runs (12 atoms): 5 s (500 k-points, 4 steps) and 6 s (196 k-points, 5 steps) on 16 vCPUs (AMD EPYC).", "r²SCAN single point with band energies (12 atoms, 256 k-points, bands at 150 k-points): 24 s on 16 vCPUs (Intel Xeon).", "Together these used 13 vCPU-minutes."]}}